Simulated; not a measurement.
{"formula": "HgZnSe2", "space_group": "Pna2_1", "property": "self-trapping of a carrier as a small polaron", "of": {"carrier": "electron"}, "method": {"name": "r²SCAN+rVV10 supercell at one k-point, searched from several distortions in PBEsol, with the carrier's self-interaction avoided by taking its energy from an orbital of the distorted, neutral cell and its forces from a run with a twentieth of it, and corrected for the cell's size", "program": "VASP 6.6.1, with our DFT code for the permittivities, and pydefect 0.10.1 for the correction", "known_error": "In 34 cases in oxides and halides, of which only three were free holes, it agreed with measurement on whether a carrier traps itself."}, "notes": ["A starting distortion around a single atom was calculated for Hg and Zn, and for no other element.", "The values leave out spin–orbit coupling.", "The remaining notes are on the crystal's structure and ground state.", "Without spin–orbit coupling, a narrow gap in r²SCAN+rVV10 of a compound of Sb, Te, Hg or Tl can be too wide as well as too narrow."], "caution": "Some of these results are doubtful; see the notes after them.", "values": {"trapping_energy_eV": 0.0}, "structure": {"cell": {"a": 7.162, "b": 8.323, "c": 6.83}, "sites": [["Hg", "4a", 0.0875, 0.1241, 0], ["Zn", "4a", 0.0788, 0.6255, 0.0027], ["Se", "4a", 0.0678, 0.6113, 0.6452], ["Se", "4a", 0.0963, 0.1387, 0.6113]], "relaxed_in": "r²SCAN+rVV10", "starting_structure": "a calculated one from the Alexandria database"}, "ground_state": {"method": "r²SCAN+rVV10", "program": "our DFT code", "energy_above_hull_meV_per_atom": 20, "magnetic_order": "none"}, "notes_on_the_results": {"notes": ["The supercell has 48 atoms, and its images lie 9.9 Å apart. In that cell, at one mean-value k-point, away from Γ, VASP relaxed three starting distortions with PBEsol, in which none bound the electron, and then the likeliest of them with r²SCAN+rVV10. In r²SCAN+rVV10, at that k-point, the undistorted cell's lowest empty orbital is 58% on Se, 30% on Hg and 12% on Zn, counting only what lies within spheres about the atoms, which would miss much of it if it is s-like.", "No self-trapped electron was found. Held on a single Hg (one with 4 Se neighbours), it costs 1.45 eV more than a free electron at the conduction-band bottom, and is on the verge of spreading out. So the trapping energy is given as 0. A large polaron, wider than the cell, isn't ruled out.", "Another form of this crystal is 3 meV per atom lower, so this one may be unstable to a distortion that this supercell can't hold."]}, "run_times": {"this_property": ["Our DFT code, r²SCAN single point, 2 runs (16 atoms): 31 s (36 k-points) and 46 s (96 k-points) on 4 vCPUs (AMD EPYC).", "Our DFT code, r²SCAN single point with band energies (16 atoms, 72 k-points, bands at 93 k-points): 37 s on 16 vCPUs (AMD EPYC).", "Our DFT code, r²SCAN single point with band energies (16 atoms, 72 k-points, bands at 4 k-points): 61 s on 4 vCPUs (AMD EPYC).", "Our DFT code, r²SCAN DFPT Γ-point phonons, permittivity and Born charges with their ground state (16 atoms, 96 k-points, further k-points of its own for the field's response): 5.2 min on 16 vCPUs (AMD EPYC).", "pydefect, finite-size charge corrections, 2 runs: 3 s each on 4 vCPUs (AMD EPYC)."]}}